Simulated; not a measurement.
{"film": "amorphous InGaZnO₄", "defect": "one added H", "method": "Plane-wave PAW DFT in VASP 6.6.1, with the potentials In_d, Ga_d_GW, Zn, O and H, at 450 eV, in a periodic amorphous cell of about 72 metal atoms, made self-consistent at the one k-point (¼, ¼, ¼). Each run begins with a rough one in PBEsol, which in a charged cell gives a BRMIX warning, as it starts from neutral atoms. Every run is a single point at a structure that r²SCAN relaxed in our DFT code, in a cell that a learned potential had quenched. A defect's structure is a minimum from a search about one site. It needn't be the lowest there, nor its charge the stable one. The cell has one defect for about 100 O, and a uniform background cancels any charge. Its O are matched to the perfect film's by the least movement, which also names any vacant site, and a distance from the defect is from the nearest of that site and its H. The O K edge is the absorption of X-rays by one O's 1s electron, in the dipole approximation, as the mean of three polarisations. The cell is made self-consistent, without spin, with a whole 1s electron or half of one taken from that O and from the cell, in the meta-GGA r²SCAN or LAK. With that density held, the empty levels are found at four special k-points. A line's energy is its level, plus the cost in total energy of the whole hole in the same functional, plus one constant for each method, which puts crystalline ZnO's highest peak at 537.6 eV, the median of seven published spectra, which span 1.1 eV. Lines are Gaussians, 1 eV wide at half height, and there are no vibrations or excitations of a second electron. Everything is for 528 to 548 eV. The edge is where the cross-section first reaches 0.25 Mb, the mean energy is weighted by it, and a peak is a maximum that stands out by 3% of the highest. An initial-state shift is the depth of r²SCAN's 1s level with no hole, less the mean in the perfect cell. For that, the levels of the half of the atoms that lie furthest from the defect are aligned with the perfect cell's. The O is the hydroxyl's, or at a vacancy the one within 4 Å whose level the vacancy changes most, up or down. It's compared with the O at the same site of the perfect film. A film's spectrum would be the mean over all its O. The initial-state shifts aren't corrected for the charged defect's periodic images or background. In, Ga and Zn count as bonded to O within 2.65, 2.35 and 2.5 Å, and to H within 2.45, 2.2 and 2.25, and H to O within 1.3.", "film's_making": "The film is modelled by 8 cubic, periodic and stoichiometric cells of 168 atoms, with no surface and no hydrogen of their own. A learned potential cooled each from a melt, at 10 K/ps from 1,900 to 700 K, at no pressure. r²SCAN relaxed the cells to zero pressure, though a cube keeps a shear stress of about 1 GPa, and aged them: it put a vacancy (neutral, and +2) or a proton at each O, or a hydride beside each metal atom, relaxed, undid that and relaxed again, and kept any form that was over 0.04 eV lower with no O–O or metal–metal bond. A wider search can still find lower ones. A sputtered or ALD film isn't made so, and its structure may differ.", "known_errors": "At three sites in r²SCAN with a whole hole, a 3×3×3 mesh in place of the four k-points changed the cross-section by 1% on average, and moved the edge and peaks by at most 0.1 eV, though a faint peak can come or go. No larger cell was tried, and no second code has repeated a spectrum.", "lab_check": "Six measured peaks of crystalline β-Ga₂O₃, In₂O₃ and Mg(OH)₂ were compared with our nearest ones. On the scale that we had fixed beforehand, from the highest peaks of ZnO and MgO, r²SCAN's with a whole hole were 1.0 eV off on average, or 30% of the peaks' spacing, which misses our bar of 15%. That matched different peaks of MgO, so after seeing the spectra we set the scale here on ZnO alone. On it the miss is 0.5 eV (15%) with a whole hole in either functional, which is no fresh test. Half a hole does as well on the oxides, but gives no separate first peak in the hydroxide. The heights weren't checked, and we found no measured spectrum of a film like these or of a defect.", "series": "O K edges: added H atoms in amorphous InGaZnO₄", "cell": {"name": "cell 3, site 119", "atoms_with_no_defect": "In24 Ga24 Zn24 O96", "side_Å": 12.92, "film's_density_g/cm³": 5.84}, "charge": "+1", "hydrogen_is": "a hydroxyl", "atoms_within_4_Å_of_the_defect_or_described_below,_by_their_numbers_in_this_cell,_xyz_in_Å": "H 168: 0.00 0.00 0.00; O 152: -0.39 0.87 -0.21; O 121: 0.38 -2.23 -0.43; Ga 26: 0.16 2.13 1.07; Zn 50: -2.34 0.37 -0.83; O 117: 2.31 -0.31 0.95; O 88: 1.36 -0.22 -2.12; O 89: -2.37 -0.70 0.96; Zn 70: 0.25 1.42 -2.28; O 154: 0.15 -1.55 2.30; Zn 55: 2.60 0.87 -0.54; Ga 47: 2.04 -2.06 0.42; Zn 54: -1.36 -0.27 2.61; O 162: -0.20 1.28 2.68; Ga 37: 0.55 -1.92 -2.22; In 22: -1.24 -2.69 0.87; O 119: 1.88 2.56 0.58; O 109: -1.54 0.73 -2.77; In 14: 1.71 -0.05 2.92; O 146: -0.54 3.22 -1.80; O 123: -0.94 3.60 1.11", "about_this_form": ["The film doesn't go back once this defect is undone, so its changes include a lasting rearrangement."], "O": "atom 152", "is": "a hydroxyl's O", "neighbours_(and_how_many_O_each_metal_has)": "Ga at 1.88 Å (4 O), Zn at 2.10 Å (5 O), Zn at 2.23 Å (5 O); H at 0.973 Å", "from_the_defect_Å": 0.97, "in_the_perfect_film": "Ga at 1.79 Å (4 O), Zn at 1.90 Å (5 O), Zn at 2.05 Å (5 O)", "moved_from_there_Å": 0.11, "initial-state_shift_in_r²SCAN_eV": 1.05, "of_which_the_change_from_the_perfect_film_eV": 1.78, "absorption_in_the_perfect_film": {"cross-section_in_Mb_at_every_0.5_eV_from_528_eV": {"r²SCAN, whole hole": "0.00 0.00 0.00 0.00 0.01 0.04 0.09 0.18 0.30 0.47 0.66 0.83 0.92 0.91 0.86 0.76 0.69 0.63 0.60 0.62 0.67 0.70 0.71 0.70 0.69 0.66 0.58 0.49 0.42 0.42 0.44 0.40 0.38 0.45 0.49 0.46 0.40 0.38 0.38 0.35 0.33", "r²SCAN, half a hole": "0.00 0.00 0.00 0.01 0.03 0.07 0.12 0.19 0.29 0.42 0.57 0.77 0.89 0.90 0.87 0.84 0.84 0.81 0.77 0.75 0.76 0.77 0.79 0.79 0.82 0.83 0.78 0.66 0.57 0.57 0.51 0.44 0.50 0.58 0.58 0.51 0.47 0.49 0.45 0.41 0.42", "LAK, whole hole": "0.00 0.00 0.00 0.00 0.01 0.05 0.10 0.19 0.32 0.49 0.68 0.83 0.88 0.87 0.81 0.73 0.66 0.61 0.58 0.61 0.65 0.68 0.69 0.67 0.65 0.62 0.55 0.46 0.41 0.41 0.42 0.39 0.37 0.44 0.47 0.44 0.39 0.37 0.38 0.35 0.33"}, "peaks_in_eV_(and_Mb)": {"r²SCAN, whole hole": "534.2 (0.92), 539.0 (0.71), 542.9 (0.44), 544.9 (0.49)", "r²SCAN, half a hole": "534.3 (0.91), 540.3 (0.83), 544.7 (0.59)", "LAK, whole hole": "534.0 (0.88), 538.9 (0.69), 542.9 (0.43), 544.9 (0.47)"}, "edge_eV": {"r²SCAN, whole hole": 531.82, "r²SCAN, half a hole": 531.81, "LAK, whole hole": 531.74}, "mean_energy_eV": {"r²SCAN, whole hole": 538.82, "r²SCAN, half a hole": 539.14, "LAK, whole hole": 538.78}}, "absorption_with_the_defect": {"cross-section_in_Mb_at_every_0.5_eV_from_528_eV": {"r²SCAN, whole hole": "0.00 0.00 0.00 0.00 0.00 0.00 0.00 0.00 0.00 0.01 0.04 0.09 0.20 0.36 0.61 0.98 1.44 1.81 1.94 1.53 0.94 0.61 0.57 0.62 0.66 0.63 0.60 0.61 0.60 0.56 0.50 0.44 0.42 0.40 0.38 0.35 0.33 0.35 0.40 0.41 0.36", "r²SCAN, half a hole": "0.00 0.00 0.00 0.00 0.00 0.00 0.00 0.00 0.01 0.02 0.05 0.10 0.16 0.26 0.38 0.53 0.74 0.95 1.20 1.50 1.67 1.37 1.11 1.03 0.95 0.84 0.77 0.76 0.77 0.77 0.68 0.60 0.56 0.52 0.47 0.41 0.42 0.47 0.48 0.43 0.36", "LAK, whole hole": "0.00 0.00 0.00 0.00 0.00 0.00 0.00 0.00 0.00 0.01 0.04 0.09 0.20 0.37 0.65 1.05 1.52 1.81 1.83 1.41 0.89 0.59 0.54 0.58 0.62 0.61 0.58 0.58 0.60 0.56 0.50 0.44 0.41 0.40 0.38 0.35 0.32 0.34 0.38 0.40 0.37"}, "peaks_in_eV_(and_Mb)": {"r²SCAN, whole hole": "536.9 (1.95), 540.0 (0.66)", "r²SCAN, half a hole": "537.9 (1.68), 546.8 (0.49)", "LAK, whole hole": "536.8 (1.87), 540.1 (0.63)"}, "edge_eV": {"r²SCAN, whole hole": 534.19, "r²SCAN, half a hole": 534.48, "LAK, whole hole": 534.18}, "mean_energy_eV": {"r²SCAN, whole hole": 539.47, "r²SCAN, half a hole": 540.21, "LAK, whole hole": 539.43}}, "change_from_the_perfect_film_eV": {"edge": {"r²SCAN, whole hole": 2.37, "r²SCAN, half a hole": 2.67, "LAK, whole hole": 2.44}, "mean energy": {"r²SCAN, whole hole": 0.65, "r²SCAN, half a hole": 1.07, "LAK, whole hole": 0.66}}, "run_times": ["r²SCAN ground state, with core levels and field gradients, in VASP, 2 runs (168 to 169 atoms): 440 to 695 s each on 16 vCPUs (AMD EPYC).", "r²SCAN single point with a core hole, and its absorption at that density, in VASP, 2 runs (168 to 169 atoms): 1,691 to 1,792 s each on 16 vCPUs (AMD EPYC, Intel Xeon).", "r²SCAN single point with half a core hole, and its absorption at that density, in VASP, 2 runs (168 to 169 atoms): 1,804 to 1,805 s each on 16 vCPUs (AMD EPYC, Intel Xeon).", "LAK single point with a core hole, and its absorption at that density, in VASP, 2 runs (168 to 169 atoms): 2,005 to 4,105 s each on 16 vCPUs (AMD EPYC, Intel Xeon).", "LAK ground state, with core levels and field gradients, in VASP, 2 runs (168 to 169 atoms): 636 to 1,074 s each on 16 vCPUs (AMD EPYC, Intel Xeon)."]}